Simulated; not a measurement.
{"formula": "SiSe2", "space_group": "P2_1/c", "property": "point defect", "of": {"defect": "Br on Se's site", "site": ["Se", "4e", 0.281, 0.0347, 0.6219]}, "method": {"name": "r²SCAN+rVV10 supercell at one k-point, searched from several starting structures in PBEsol, corrected for its size, and set against HSE06's band edges", "program": "VASP 6.6.1, with our DFT code for the band edges and the permittivity, and pydefect 0.10.1 for the correction"}, "notes": ["The remaining notes are on the crystal's structure and ground state.", "A crystal with this formula and space group has been made, but this one began from another, predicted structure, and needn't have the same arrangement of atoms.", "The gap in r²SCAN+rVV10 is typically 20 to 30% too narrow, by our tests."], "caution": "Some of these results are doubtful; see the notes after them.", "values": {"host_band_gap_eV": 3.09, "stable_charges": [1, -1], "transition_levels": [{"charges": "+1/-1", "above_valence_band_eV": 1.86, "below_conduction_band_eV": 1.23}], "formation_energy_with_fermi_level_at_valence_band_top_eV": {"+1": -0.36, "0": 1.83, "-1": 3.36}, "formation_energy_with_fermi_level_in_mid_gap_eV": 1.19, "growth_for_these_energies": {"favours_the_defect": "most", "chemical_potentials_from_elements_at_0_K_eV": {"Br": -1.11, "Se": -0.75}, "in_equilibrium_with": ["elemental Si", "solid Si₂Se₃Br₂ (structure by analogy)"]}, "capture_of_a_carrier": {"charge_before": 0, "captures": "electron", "zero_phonon_line_eV": 1.55, "relaxation_energy_eV": 1.42, "mean_phonon_energy_meV": null, "huang_rhys_factor": null, "classical_barrier_to_nonradiative_capture_eV": null, "emission_peak_if_radiative_eV": null, "emission_width_at_300_K_eV": null}}, "structure": {"cell": {"a": 6.877, "b": 16.45, "c": 11.982, "beta": 90.69}, "sites": [["Si", "4e", 0.1616, 0.1543, 0.2789], ["Si", "4e", 0.1658, 0.5034, 0.2927], ["Si", "4e", 0.3355, 0.1507, 0.7227], ["Si", "4e", 0.336, 0.693, 0.2247], ["Se", "4e", 0.0888, 0.6707, 0.0996], ["Se", "4e", 0.1617, 0.0274, 0.2011], ["Se", "4e", 0.161, 0.2467, 0.1384], ["Se", "4e", 0.2236, 0.1119, 0.8938], ["Se", "4e", 0.281, 0.0347, 0.6219], ["Se", "4e", 0.3324, 0.6092, 0.3757], ["Se", "4e", 0.3379, 0.676, 0.7879], ["Se", "4e", 0.4177, 0.171, 0.3986]], "relaxed_in": "r²SCAN+rVV10", "starting_structure": "a guess, made by putting other elements into another crystal's structure, and relaxing or resizing it with learned potentials"}, "ground_state": {"method": "r²SCAN+rVV10", "program": "our DFT code", "energy_above_hull_meV_per_atom": 0, "magnetic_order": "none"}, "notes_on_the_results": {"notes": ["Charges from +1 to −1 were calculated, in a supercell of 96 atoms whose images lie 13.7 Å apart. There, at one mean-value k-point, away from Γ, VASP relaxed 14 defect structures with PBEsol, and then, with r²SCAN+rVV10, the best at each charge that the defect held. A relaxation stops, often at its first step in the second functional, once it is predicted to gain under 4 meV more in the first or 8 meV in the second, and that gain is counted. One that runs out of steps may have up to 50 meV left. The size correction (after Kumagai and Oba) uses a static permittivity of 4.4 to 8.0 by axis. Of three sites it is on the one that is lowest at a charge of +1, by 0.21 and 0.39 eV in PBEsol. Its other charges were started only there, and on another site its levels may differ. Of the eight sites that Se has, only three were calculated.", "Aligned by the mean electrostatic potential, HSE06's valence-band top lies 0.32 eV below r²SCAN+rVV10's, and its conduction-band bottom 0.23 eV above r²SCAN+rVV10's, whose gap is 2.54 eV with the supercell's settings. Unless it is said below, a deep level stays put while those edges move, so its depth changes by that edge's shift.", "The level (+1/−1) takes more than one electron at once (negative U), and there the charge 0 lies 0.33 eV higher.", "At a charge of +1, it has 1 Si at 2.27 Å, where Se had 2 Si at 2.29 Å (of which 1 Si is now 3.01 Å away), and one Si atom has moved 0.8 Å away from the defect's site. At a charge of −1, it has 1 Si at 2.23 Å, where Se had 2 Si at 2.29 Å (of which 1 Si is now 4.12 Å away), and one Si atom has moved 1.7 Å away from the defect's site.", "At a charge of 0 the defect can capture an electron from the conduction-band bottom, which frees 1.55 eV. The atoms then rearrange, by 13.7 amu^½ Å in mass-weighted distance, and give 1.42 eV to phonons, so the emission peaks at 0.13 eV. Of that relaxation, 0.03 eV is the correction for the cell's size, mostly for the ions' polarisation beyond it. The motion and its forces are only those within the cell. An atom moves by 1.5 Å or more, so that distance is too long if a like site lies nearer. By the forces that set off that motion, the phonons' mean energy is 11 meV, and so the Huang–Rhys factor is 126. That makes the band 0.30 eV wide at half its height in the cold, and 0.64 eV at 300 K. The two states' parabolas cross 0.00 eV up, which is the classical barrier to capture without light. Any error in HSE06's gap passes into these energies. This capture is at the level (0/−1), 1.53 eV above the valence-band top and 1.55 eV below the conduction-band bottom. That isn't among the levels above, since the state at a charge of 0 misses being stable by 0.33 eV where it comes nearest. In that state, with one unpaired electron and 80% of the atoms' spin on one Si and three Se, it has 1 Si at 2.31 Å, where Se had 2 Si at 2.29 Å (of which 1 Si is now 2.83 Å away). One pair of parabolas doesn't describe so long a move, so the phonons' energy, the Huang–Rhys factor and the barrier can't be trusted. By these energies so much of what the capture frees goes to phonons that it would hardly give light, so its peak and width are only for information. In our tests in GaN, this method's emission peaks were 0.15 to 0.9 eV too low.", "Br₂ is taken as no richer than at 1000 K and 1 bar, and all else is at 0 K. With the Fermi level less than 0.36 eV above the valence-band top its energy is below zero, so it would form until it had pushed the Fermi level back.", "Only the nearest neighbours are listed, so longer bonds may be left out. HSE06 often makes so wide a gap too narrow, by a few tenths of an eV or, in the widest, by over 2 eV, so levels may lie further from one edge or both than is given, and one just inside the true gap may be missed. The edges' error also passes into the formation energies of charged states, and of those with a shallow or localised carrier."], "on_the_method": {"known_error": "Twenty donors' levels were 0.15 eV from measured ones on average, but the seven deeper than 0.1 eV were 0.4 off and the worst 1.4; formation energies were 0.5 eV off for Schottky and Frenkel pairs, nearly all in halides, and a like calculation of neutral oxygen vacancies was 0.8 eV off."}}, "run_times": {"this_property": ["Our DFT code, r²SCAN single point, 2 runs (48 atoms): 16 s (8 k-points) and 29 s (36 k-points) on 16 vCPUs (AMD EPYC).", "Our DFT code, r²SCAN single point with band energies, 3 runs (48 atoms): from 18 s (20 k-points, bands at 4 k-points) to 36 s (8 k-points, bands at 28 k-points) on 16 vCPUs (AMD EPYC), summing to 75 s.", "Our DFT code, HSE06 single point with band energies (48 atoms, 4 k-points, bands at 1 k-point): 6.7 min on 32 vCPUs (Intel Xeon).", "Our DFT code, r²SCAN DFPT Γ-point phonons, permittivity and Born charges with their ground state (48 atoms, 12 k-points, 24-point k-mesh for the density and further k-points of its own for the field's response): 7.5 min on 16 vCPUs (AMD EPYC).", "pydefect, finite-size charge corrections, 15 runs: 2 to 5 s each on 4 vCPUs, summing to 41 s.", "Its runs, timed or not, include those on the perfect crystal, and any on an element, but not those behind its hull of competing phases."]}}